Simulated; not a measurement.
{"property": "core-level binding energies and their shifts (XPS)", "surface": "Ir(111), with a quarter layer of O in fcc hollows (2×2)", "species": "F2 (fluorine), after a reaction on the surface. It is split into 2 × F (bonded to the surface's Ir). Within the adsorbate 1 F–F bond opened.", "structure_from": "r²SCAN+rVV10 in our DFT code relaxed it, after a search with a learned potential. That search was for the whole adsorbate and met this product on the way, so other products may lie lower, and the barrier to it wasn't calculated. In that functional it lies at -5.51 eV from the clean slab and the free adsorbate.", "series": ["Core levels of the products of the adsorption of the halogens on Ir(111), with a quarter layer of O in fcc hollows (2×2), changing the halogen", "Core levels of the products of the adsorption of fluorinating gases on Ir(111), with a quarter layer of O in fcc hollows (2×2), changing the gas", "Core levels of the products of the adsorption of F2 on metals with adsorbed O, changing the metal, with its usual cover of O"], "slab": "The slab was cut from the bulk crystal, with 4 atomic layers. The lowest 2 are held at the bulk's places. Here its cell has 64 Ir, 4 O and 2 F in all, on 1.02 nm², which makes 0.98 of the added species per nm².", "definition": "A binding energy is the energy that takes one electron out of that atom's core shell, with the other electrons relaxed and the nuclei held, as in the main line of an X-ray photoelectron spectrum (XPS). It counts from the Fermi level. For a shift from a gas, the clean face's work function is added. A shift is this line less the other, so that a positive one is a higher binding energy. Its initial-state part is the change in the depth of the shell's Kohn–Sham level without a hole, and its final-state part is the rest, which is negative where the hole is better screened. Satellites, multiplets and vibrations are left out.", "method": "Plane-wave PAW DFT in VASP 6.6.1, in r²SCAN, RPBE and PBEsol, all on that one structure, with a cutoff of 450 eV, real-space projectors, Gaussian smearing of 0.15 eV, a shifted 3×3 mesh, and the Coulomb kernel cut off across the vacuum. The PAW files are Ir, O and F. Each energy is the difference of two self-consistent total energies, with and without the hole (ΔSCF). The hole is spherical and has no spin, and the rest of the core is frozen. The runs have no spin. The electron goes to the Fermi level. Our own classical correction, for a charge and its mirror image with the calculated dipole, takes out the repulsion of the hole's periodic images. Charges are Bader's, from critic2, and count the hole's own. They're only a rough guide to a shift, since a hole makes its atom's basin swell, and the border between two atoms of one element moves easily. So a species' gain of Bader electrons overstates what the hole draws from the slab, most of all where its atom is bonded to the surface. A bond here is a distance within about 0.4 Å of the sum of two covalent radii.", "scale": "The calculation gives only differences, so each functional is made to match one measured line of each element, which no shift depends on: F 1s at 694.31 eV in HF gas (as given by Beach, 1985); Ir 4f7/2 at 60.8 eV from the Fermi level in iridium (as given by the X-Ray Data Booklet).", "known_errors": "Our lab check was on faces of metals, clean and with atoms or small molecules. r²SCAN missed 19 measured shifts of the substrate's own top atoms by 0.07 eV on average, or 20% of their mean size (RPBE by 0.06 eV and PBEsol by 0.06 eV), and by 0.1 at most, and had the right sign in 15 of the 15 of 0.2 eV or more. It missed 34 binding energies by 0.20 eV on average, or 0.05% (RPBE by 0.26 eV and PBEsol by 0.27 eV), and by 0.7 at most. In a change of those from one species or surface to another it missed by 0.29 eV, or 23% of the changes' mean size. That met our own marks. It had no case like this one, with such a species on this sort of substrate, so these values' errors may be larger. On the molecules by which we chose the PAW files, r²SCAN's shifts differed on average from those of all-electron PySCF, whose whole core relaxes, by 0.03 eV for F (3%; 8 molecules; 0.01 eV in the final-state part alone). No all-electron calculation has tested the frozen core of Ir. In tests on Al, Cu or Ru, a line moved by 0.02 eV on average and 0.07 at most with the holes twice as far apart, at the same coverage (6 holes, in PBEsol); by 0.01 eV on average and 0.02 at most with a finer k-mesh (6 holes, in PBEsol); by 0.04 eV on average and 0.14 at most with a cutoff of 600 eV and exact projectors (6 holes, in r²SCAN). At the top of a tall species the holes' distance moved one by 0.11 eV. No thicker slab of a metal was tested. No shift of a surface species from a free molecule was checked against measurements, and such a one also has the error of the face's vacuum level. The lines are for this coverage, and include the field of the species in the other cells. In three PBEsol tests outside metals, a quarter of the coverage moved a line by 0.14 to 0.37 eV, or 14 to 27% of the species' change to the vacuum level. A line also depends on its structure: bonds 0.02 Å shorter moved one molecule's Hf 4f by 0.22 eV.", "substrate": {"about": "Its own lines are of a hole in a supercell of 64 atoms of the bulk crystal, at the slab's calculated lattice. The scales' crystals have lattices of their own, so even a pure metal's line can differ a little from the one that sets its scale.", "binding_energy_eV": {"Ir 4f7/2": {"r²SCAN": 60.81, "RPBE": 60.81, "PBEsol": 60.81}}, "clean_face's_work_function_eV": {"r²SCAN": 5.71, "RPBE": 5.47, "PBEsol": 5.73}, "work_function_with_the_species_in_r²SCAN_eV": 6.5}, "lines": [{"line": "F 1s", "atom": "F1", "which_is": "F, bonded to Ir of the surface", "atoms_like_it_with_itself": 2, "bond_lengths_ang": {"surface Ir": [1.94]}, "height_over_the_clean_face's_outermost_heavy_atom_ang": 0.7, "binding_energy_eV": {"r²SCAN": 681.77, "RPBE": 681.92, "PBEsol": 682.0}, "shifts": [{"from": "free F2's F bonded to F", "eV": {"r²SCAN": -9.26, "RPBE": -9.28, "PBEsol": -9.11}, "initial-state_part_in_r²SCAN_eV": -4.1, "final-state_part_in_r²SCAN_eV": -5.16}], "in_r²SCAN": {"bader_charge_without_and_with_the_hole_e": [-0.56, 0.02], "species'_gain_of_bader_electrons_with_the_hole": 0.43, "correction_for_the_hole's_images_already_included_eV": -0.02}}, {"line": "Ir 4f7/2", "atom": "Ir2", "which_is": "surface Ir bonded to 9 Ir, and to F of the species", "atoms_like_it_with_itself": 2, "bond_lengths_ang": {"Ir": "2.69 to 2.73", "species F": [1.94]}, "height_over_the_clean_face's_outermost_heavy_atom_ang": -1.2, "binding_energy_eV": {"r²SCAN": 60.82, "RPBE": 60.83, "PBEsol": 60.85}, "shifts": [{"from": "the substrate's own line", "eV": {"r²SCAN": 0.01, "RPBE": 0.02, "PBEsol": 0.04}, "initial-state_part_in_r²SCAN_eV": 0.01, "final-state_part_in_r²SCAN_eV": 0.0}], "in_r²SCAN": {"bader_charge_without_and_with_the_hole_e": [0.32, 0.13], "correction_for_the_hole's_images_already_included_eV": 0.0}}], "agreement_of_the_functionals": {"shifts_whose_sign_they_agree_on": 1, "shifts_whose_sign_they_disagree_on": 0, "other_shifts_within_0.1_eV_of_zero_in_one_or_more": 1, "their_mean_span": "0.10 eV, or 2% of the shifts' mean size"}, "clean_face's_top_atoms'_binding_energies_in_r²SCAN_eV": ["Ir bonded to O and 9 Ir, 1.2 Å deep: 60.71", "Ir bonded to 9 Ir, 1.3 Å deep: 60.08", "Ir bonded to 12 Ir, 3.4 Å deep: 60.88"], "structure": {"about": "In Å, with z along the outward normal. The atoms with lines are numbered, and the rest of the species and the slab's nearest atoms follow.", "cell_ang": [[10.844, 0.0, 0.0], [-5.422, 9.391, 0.0], [0.0, 0.0, 19.0]], "atoms": ["F1 0.00 0.00 0.00", "Ir2 0.01 -0.02 -1.93", "F -5.42 0.00 0.00", "Ir -5.41 -0.02 -1.93", "Ir 1.36 0.76 -4.13", "Ir 0.01 -1.57 -4.13", "Ir -1.33 0.76 -4.14", "Ir 2.72 -0.11 -1.92", "Ir -2.70 -0.11 -1.92", "Ir 1.30 2.39 -1.92", "Ir -1.42 -2.34 -1.91", "Ir 1.43 -2.35 -1.91", "Ir -1.28 2.39 -1.91", "O -2.70 1.54 -0.75", "O -8.13 1.54 -0.76", "O -5.41 -3.14 -0.72", "O 0.01 -3.14 -0.72", "Ir -6.71 2.39 -1.91", "Ir -4.12 2.39 -1.92", "Ir 4.00 -2.34 -1.91", "Ir -3.99 -2.35 -1.91"]}, "run_times": ["the ground state of a slab in VASP, in PBEsol and then RPBE and then r²SCAN (70 atoms): 3,365 s on 16 vCPUs (AMD EPYC).", "a core hole of a slab in VASP, in PBEsol and then RPBE and then r²SCAN, 2 runs (70 atoms): 2,016 to 2,191 s each on 16 vCPUs (AMD EPYC, Intel Xeon)."]}